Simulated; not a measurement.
{"formula": "C2H5KN3O3PS2", "space_group": "P-1", "property": "Bader charges", "method": {"name": "r²SCAN+rVV10, with Bader's analysis of the density", "program": "our DFT code", "known_error": "In our tests on over 100 crystals, our DFT code's and VASP's mean charges of an element differed by 0.01 e in the median, and by about 0.3 e at most, in perchlorates, where our DFT code's match a calculation with all the electrons."}, "notes": ["Sites are numbered by element in the order of the structure's list, and are given only where an element's atoms differ by 0.05 e or more.", "A Bader charge is not an oxidation state: in a salt it's usually smaller, and in an alloy it also counts how the atoms share the space.", "Our own script averages the atoms' charges, and gives any maximum of the density on a bond between two like atoms of a non-metal or metalloid to those atoms.", "The remaining notes are on the crystal's structure and ground state.", "The gap in r²SCAN+rVV10 is typically 20 to 30% too narrow, by our tests."], "structure": {"cell": {"a": 6.591, "b": 6.744, "c": 10.273, "alpha": 89.79, "beta": 75.93, "gamma": 81.79}, "sites": [["K", "2i", 0.1599, 0.3774, 0.2155], ["C", "2i", 0.2089, 0.9686, 0.6238], ["C", "2i", 0.3056, 0.2896, 0.53], ["P", "2i", 0.4112, 0.1792, 0.761], ["O", "2i", 0.114, 0.8267, 0.6131], ["O", "2i", 0.2965, 0.4063, 0.4378], ["O", "2i", 0.4178, 0.6853, 0.8929], ["N", "2i", 0.1831, 0.1377, 0.5499], ["N", "2i", 0.3446, 0.9666, 0.7042], ["N", "2i", 0.4332, 0.3008, 0.614], ["H", "2i", 0.078, 0.1402, 0.4902], ["H", "2i", 0.3385, 0.5715, 0.9058], ["H", "2i", 0.3536, 0.8457, 0.7658], ["H", "2i", 0.3883, 0.7512, 0.9817], ["H", "2i", 0.4664, 0.5924, 0.4065], ["S", "2i", 0.1665, 0.3106, 0.9014], ["S", "2i", 0.3103, 0.8688, 0.1988]], "relaxed_in": "r²SCAN+rVV10", "starting_structure": "a calculated one from the Materials Project"}, "values": {"mean_charges_e": {"K": 0.87, "C": 2.0, "P": 2.75, "O": -1.26, "N": -1.53, "H": 0.56, "S": -1.03}, "charges_of_unlike_sites_e": {"N1": -1.33, "N2": -1.62, "N3": -1.63, "H1": 0.52, "H2": 0.59, "H3": 0.53, "H4": 0.6, "H5": 0.53}, "mean_basin_volumes_Å3": {"K": 21.1, "C": 4.1, "P": 6.7, "O": 18.5, "N": 14.4, "H": 2.3, "S": 35.1}}, "ground_state": {"method": "r²SCAN+rVV10", "program": "our DFT code", "energy_above_hull_meV_per_atom": 96, "magnetic_order": "none"}, "run_times": {"this_property": ["Our DFT code, r²SCAN+rVV10 single point with Bader charges (34 atoms, 90 k-points): 25 s on 16 vCPUs (AMD EPYC)."]}}